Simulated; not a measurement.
{"formula": "BeSeO3·H2O", "space_group": "P2_12_12_1", "property": "elastic stiffness", "method": {"name": "r²SCAN, from the stresses under strains of about 1% with the atoms relaxed, at 0 K", "program": "dft", "known_error": "In our tests of r²SCAN on semiconductors and insulators without moments, the bulk modulus was typically 6% from the measured one (167 crystals), and the shear modulus 4%, mostly too high (57)."}, "notes": ["The constants are the independent ones, in Voigt's notation, with x along a and y in the plane of a and b.", "The first three moduli are a polycrystal's, as Hill's means of Reuss's and Voigt's bounds, and they give the sound speeds and the Debye temperature. The hydrostatic bulk modulus is a single crystal's, in the limit of zero pressure. The minimum conductivity is Cahill's estimate of what vibrations alone would carry in the same solid fully disordered, at high temperature, and isn't the crystal's.", "An elastically stable crystal can still have unstable vibrations.", "The remaining notes are on the crystal's structure and ground state.", "The gap in r²SCAN is typically 20 to 30% too narrow, by our tests."], "caution": "Some of these results are doubtful; see the notes after them.", "structure": {"cell": {"a": 5.593, "b": 7.524, "c": 7.819}, "sites": [["Be", "4a", 0.114, 0.2383, 0.2323], ["H", "4a", 0.1325, 0.5918, 0.5588], ["H", "4a", 0.2269, 0.5381, 0.1845], ["Se", "4a", 0.2077, 0.0842, 0.5764], ["O", "4a", 0.091, 0.0874, 0.0836], ["O", "4a", 0.1614, 0.767, 0.2117], ["O", "4a", 0.21, 0.8302, 0.8841], ["O", "4a", 0.2336, 0.4152, 0.142]], "relaxed_in": "r²SCAN", "starting_structure": "a calculated one from the Materials Project"}, "values": {"bulk_modulus_GPa": 27.6, "shear_modulus_GPa": 25.6, "young_modulus_GPa": 58.8, "poisson_ratio": 0.15, "elastically_stable": true, "elastic_constants_GPa": {"C11": 32.2, "C12": 5.0, "C13": 27.9, "C22": 83.2, "C23": 9.8, "C33": 70.6, "C44": 37.6, "C55": 40.3, "C66": 22.7}, "density_g_per_cm3": 3.11, "hydrostatic_bulk_modulus_GPa": 25.1, "bulk_modulus_bounds_GPa": [25.1, 30.2], "shear_modulus_bounds_GPa": [21.6, 29.7], "universal_anisotropy_index": 2.1, "bulk_over_shear_modulus": 1.08, "young_moduli_along_x_y_z_GPa": [21.2, 81.8, 46.1], "linear_compressibilities_along_x_y_z_per_TPa": [28.0, 10.1, 1.68], "longitudinal_sound_speed_km_per_s": 4.46, "transverse_sound_speed_km_per_s": 2.87, "mean_sound_speed_km_per_s": 3.15, "debye_temperature_K": 432, "minimum_lattice_thermal_conductivity_W_per_m_K": 1.2}, "ground_state": {"method": "r²SCAN", "program": "dft", "energy_above_hull_meV_per_atom": 0, "magnetic_order": "none"}, "notes_on_the_results": {"notes": ["The crystal is so anisotropic that its polycrystal's shear modulus, and what follows from that, is only a rough guide."]}, "run_times": {"this_property": ["r²SCAN relaxation in a fixed cell for the elastic constants, 7 runs (32 atoms, 54 k-points): from 15 s (3 steps) to 34 s (7 steps) on 16 vCPUs (AMD EPYC), summing to 3.4 min."]}}